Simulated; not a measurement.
{"material": "IrO₂ on AlSb(001)", "family": "semiconductors under one contact", "design": {"semiconductor": "AlSb", "face": "(001)", "contact": "IrO2"}, "name": "IrO₂ on AlSb(001)", "semiconductor": "AlSb", "semiconductor_face": "(001)", "contact": "IrO2", "contact_structure": "rutile type", "contact_space_group": "P4_2/mnm", "spin": "none, so any magnetic order is left out", "terminating_element": null, "segregated_element": null, "method": "Periodic cells of alternating semiconductor and contact, each with two interfaces and its own orientation of the contact, which takes the strain. The learned potential PET-MAD chose each cell's endings and arrangement. Our DFT code then relaxed all but the semiconductor's middle in r²SCAN (PAW, 480 eV). A barrier joins r²SCAN's Fermi level to the bulk's HSE06 band edges through the electrostatic potential in that middle, with spin–orbit coupling in the valence edge. It and the interface energy are means of the cell's two interfaces. The interface energy is against the bulk semiconductor and the strained contact, whose strain energy is the learned potential's, at the chemical potentials given, which are in the middle of any range that is left free, and against the pure element for any added atoms. That with no reservoir has each cell at the potentials that favour it least, of those that the two crystals allow. A relaxation has settled once its forces are under 0.12 eV/Å and the next step promises under 0.03 eV, or once they are under 0.35 eV/Å and two steps have gained under 0.03 eV.", "check_against_measurements": {"summary": "The calculated electron barriers were compared with 84 published values, for cleanly laid metals and a few silicides on 16 semiconductors, and their difference between two semiconductors under one contact was 0.42 eV off (root mean square), or 0.38 eV without two partly finished cases. Diamond, SiC, GaN and ZnO were then set aside, as their barriers had been 0.6 to 1.2 eV off in separate checks of changing the contact, and on the other eleven it was 0.30 eV off, against 0.58 eV for predicting none, with barriers that were 0.16 eV too low on average, and nearly 0.4 eV on ZnS, ZnTe and CdTe. The difference between two contacts on one III–V crystal was worse than predicting none, and so was that between two nitrides or other such compounds on Si or Ge. On Ge, counting a later comparison, six of the seven contacts that were calculated under 0.35 eV measure 0.49 to 0.60. The ordered alloys, InAs, GaSb, AlSb, AlP, BP, BAs, BeTe, CdSe, the polar faces of CdS, compound contacts on any of these but Si and Ge, hole barriers, interface energies and the effect of changing the face are unchecked.", "properties": {"electron barrier": {"bar": "missed, with an error in a change of 0.42 eV, against a bar of 0.40 and 1.50 for predicting no change, once two partly finished cases are counted", "least_change_taken_as_resolved": "0.45 eV"}}, "failed": {"a barrier's change between two contacts on one III–V crystal": "an error in a change of 0.22 eV, against a bar of 0.40 and 0.17 for predicting no change", "a barrier's change between two nitrides or other such compounds on Si or Ge": "an error in a change of 0.36 eV, against a bar of 0.40 and 0.26 for predicting no change"}}, "notes": ["every interface is clean and at 0 K; the search lets the outer 3 to 4 Å of each crystal mix, which for a reactive metal can take up most or all of the contact, as that may be only 11 Å thick", "the search is short and can miss the lowest arrangement, and the barriers have no image lowering or band bending", "the k-mesh is shifted to leave out the zone's centre, so states at a band's very edge aren't sampled; a negative barrier means that the Fermi level lies in the band, and its size is rough", "VASP supplied the band edges' small steps from the k-mesh to the true extrema, and the spin–orbit shift"], "caution": "Some of these results are doubtful; see the notes after them.", "electron_barrier_eV": 1.13, "hole_barrier_eV": 0.44, "hse06_band_gap_eV": 1.57, "interface_energy_J_per_m2": -6.78, "interface_energy_with_no_reservoir_J_per_m2": -5.12, "values_are": "means over the cells", "cells_without_a_result": 0, "barrier_standard_error_eV": 0.99, "barrier_standard_error_is": "from the difference between a cell's two interfaces", "chemical_potentials_against_the_elements_eV": {"Al": -0.27, "Sb": -0.27, "Ir": -1.42, "O": -0.71}, "cells": [{"contact_face": "(001)", "contact_strains_percent": [-2.6, -2.6], "area_angstrom2": 38.2, "formula": "Al19Ir11O32Sb16", "electron_barrier_eV": 1.13, "hole_barrier_eV": 0.44, "interface_energy_J_per_m2": -6.78, "rough_electron_barriers_at_the_semiconductors_upper_and_lower_faces_from_the_field_in_its_middle_eV": [0.14, 2.12], "k_mesh": [4, 4, 1], "largest_force_eV_per_angstrom": 0.065, "relaxation_settled": true, "thickest_mixed_layer_angstrom": 2.9, "contact_atoms": 43, "contact_atoms_over_3.6_angstrom_from_the_semiconductors": 11, "structure_from_the_learned_potential": {"lattice_angstrom": [[4.37, 4.37, 0.0], [-4.37, 4.37, 0.0], [-0.259, 1.441, 37.786]], "species": ["Ir", "Ir", "O", "O", "O", "O", "Ir", "O", "O", "O", "Ir", "O", "Al", "Al", "O", "O", "O", "O", "Al", "Sb", "Sb", "Al", "Al", "Sb", "Sb", "Al", "Al", "Sb", "Sb", "Al", "Al", "Sb", "Sb", "Al", "Al", "Sb", "Sb", "Al", "Al", "Sb", "Sb", "Al", "Al", "Sb", "Sb", "Sb", "Sb", "O", "Al", "O", "O", "O", "Al", "Al", "O", "O", "O", "O", "Ir", "Al", "O", "Ir", "O", "O", "O", "Ir", "O", "O", "Ir", "Ir", "O", "O", "Ir", "Ir", "O", "O", "O", "O"], "cartesian_positions_angstrom": [[0.192, 2.533, -16.755], [0.212, 6.891, -16.706], [1.567, 5.52, -16.788], [3.243, 3.872, -16.776], [-2.811, 5.548, -16.72], [-1.155, 3.914, -16.71], [2.371, 4.718, -15.204], [1.016, 3.367, -15.168], [-0.648, 1.709, -15.147], [-3.298, 3.315, -15.093], [-1.987, 4.749, -15.09], [-0.611, 6.121, -15.001], [0.157, 2.599, -13.83], [0.616, 6.553, -13.74], [1.738, 5.221, -13.494], [-2.979, 5.743, -13.375], [-1.101, 3.797, -13.332], [0.582, 7.526, -12.341], [-2.547, 4.343, -12.358], [2.206, 3.69, -10.194], [-2.145, 5.172, -9.839], [4.297, 4.369, -8.568], [0.129, 4.362, -8.542], [-0.074, 2.182, -6.957], [0.076, 6.562, -6.956], [-2.185, 2.185, -5.408], [2.185, 2.185, -5.408], [-2.185, 4.37, -3.863], [2.185, 4.37, -3.863], [0.0, 0.0, -2.318], [0.0, 4.37, -2.318], [0.0, 2.185, -0.772], [0.0, 6.555, -0.772], [2.185, 6.555, 0.772], [2.185, 2.185, 0.772], [-2.185, 4.37, 2.318], [2.185, 4.37, 2.318], [0.0, 0.0, 3.863], [0.0, 4.37, 3.863], [0.0, 2.185, 5.408], [0.0, 6.555, 5.408], [-2.138, 2.176, 6.944], [2.139, 2.166, 6.937], [-2.421, 4.354, 8.462], [2.295, 4.349, 8.525], [-0.109, 4.992, 9.95], [-0.064, 7.991, 10.686], [1.268, 1.912, 11.942], [0.011, 3.112, 11.983], [-1.582, 2.42, 12.125], [-0.744, 7.511, 12.882], [0.599, 4.525, 13.032], [1.869, 5.842, 13.256], [-2.078, 6.437, 13.346], [-1.455, 5.211, 14.498], [1.291, 6.908, 14.567], [2.944, 5.296, 14.572], [1.178, 2.66, 14.62], [-0.072, 8.276, 14.637], [-0.026, 4.07, 14.802], [-0.887, 3.182, 16.171], [-2.278, 6.124, 16.189], [0.768, 4.838, 16.21], [-0.898, 7.476, 16.227], [-3.611, 4.767, 16.225], [2.16, 6.164, 16.2], [-1.424, 5.318, 17.814], [2.982, 5.327, 17.802], [-0.055, 3.972, 17.803], [-0.05, 8.322, 17.834], [1.296, 2.6, 17.808], [1.321, 6.976, 17.808], [2.153, 6.133, 19.399], [-2.248, 6.153, 19.439], [-0.879, 3.136, 19.414], [-0.887, 7.504, 19.444], [0.779, 4.787, 19.418], [-3.593, 4.775, 19.438]]}, "structure_relaxed_in_r2scan": {"lattice_angstrom": [[4.37, 4.37, 0.0], [-4.37, 4.37, 0.0], [-0.27, 1.449, 37.754]], "species": ["Ir", "Ir", "O", "O", "O", "O", "Ir", "O", "O", "O", "Ir", "O", "Al", "Al", "O", "O", "O", "O", "Al", "Sb", "Sb", "Al", "Al", "Sb", "Sb", "Al", "Al", "Sb", "Sb", "Al", "Al", "Sb", "Sb", "Al", "Al", "Sb", "Sb", "Al", "Al", "Sb", "Sb", "Al", "Al", "Sb", "Sb", "Sb", "Sb", "O", "Al", "O", "O", "O", "Al", "Al", "O", "O", "O", "O", "Ir", "Al", "O", "Ir", "O", "O", "O", "Ir", "O", "O", "Ir", "Ir", "O", "O", "Ir", "Ir", "O", "O", "O", "O"], "cartesian_positions_angstrom": [[0.196, 2.527, -16.742], [0.218, 6.886, -16.693], [1.583, 5.506, -16.766], [3.238, 3.873, -16.77], [-2.798, 5.55, -16.722], [-1.15, 3.906, -16.706], [2.383, 4.698, -15.188], [1.013, 3.365, -15.162], [-0.642, 1.697, -15.153], [-3.305, 3.33, -15.107], [-1.982, 4.747, -15.092], [-0.617, 6.131, -15.003], [0.154, 2.581, -13.828], [0.595, 6.592, -13.741], [1.734, 5.281, -13.517], [-2.969, 5.732, -13.385], [-1.11, 3.778, -13.334], [0.564, 7.563, -12.346], [-2.538, 4.352, -12.332], [2.189, 3.659, -10.14], [-2.148, 5.136, -9.816], [4.292, 4.358, -8.535], [0.123, 4.359, -8.502], [-0.062, 2.173, -6.933], [0.066, 6.557, -6.934], [-2.185, 2.185, -5.408], [2.185, 2.185, -5.408], [-2.185, 4.37, -3.863], [2.185, 4.37, -3.863], [0.0, 0.0, -2.318], [0.0, 4.37, -2.318], [0.0, 2.185, -0.772], [0.0, 6.555, -0.772], [2.185, 6.555, 0.772], [2.185, 2.185, 0.772], [-2.185, 4.37, 2.318], [2.185, 4.37, 2.318], [0.0, 0.0, 3.863], [0.0, 4.37, 3.863], [0.0, 2.185, 5.408], [0.0, 6.555, 5.408], [-2.14, 2.16, 6.95], [2.145, 2.157, 6.94], [-2.455, 4.339, 8.464], [2.311, 4.332, 8.544], [-0.114, 4.978, 9.923], [-0.061, 7.988, 10.723], [1.28, 1.934, 11.912], [0.022, 3.134, 11.971], [-1.567, 2.425, 12.127], [-0.751, 7.533, 12.879], [0.622, 4.541, 13.026], [1.883, 5.851, 13.258], [-2.082, 6.431, 13.333], [-1.443, 5.211, 14.476], [1.293, 6.922, 14.557], [2.956, 5.299, 14.569], [1.177, 2.665, 14.594], [-0.06, 8.291, 14.63], [-0.021, 4.073, 14.794], [-0.878, 3.18, 16.157], [-2.277, 6.126, 16.168], [0.771, 4.837, 16.198], [-0.911, 7.492, 16.2], [-3.62, 4.763, 16.218], [2.159, 6.166, 16.19], [-1.426, 5.32, 17.8], [2.968, 5.335, 17.797], [-0.055, 3.973, 17.781], [-0.059, 8.324, 17.823], [1.3, 2.599, 17.797], [1.317, 6.97, 17.804], [2.146, 6.136, 19.384], [-2.249, 6.151, 19.416], [-0.876, 3.142, 19.387], [-0.886, 7.51, 19.426], [0.766, 4.787, 19.395], [-3.602, 4.768, 19.421]]}}], "notes_on_the_results": {"notes": ["at hole barriers under 0.00 eV the Fermi level is inside r²SCAN's own valence band, whose holes may hold the barrier up", "in its cell the two crystals have mixed, so the interface isn't abrupt: the barrier there is that of the mixed layer found, and not of the contact's own crystal and face, and the interface energy includes the heat of that reaction, as far as this thin cell and short search let it go", "the search could add or remove atoms at the chemical potentials given, as if from a reservoir, and the interface energy includes what that gained; had the two crystals been their only source, with pure elements left over, the same cells would give −5.12 J/m², or less if those elements reacted in turn"]}, "run_times": ["structure search with the learned potential PET-MAD, 3 runs (75 to 133 atoms): 403 to 564 s each on 16 vCPUs (AMD EPYC, Intel Xeon).", "r²SCAN relaxation in our DFT code (78 atoms): 81 s on 16 vCPUs (Intel Xeon).", "r²SCAN single point in our DFT code (78 atoms): 139 s on 16 vCPUs (AMD EPYC)."]}